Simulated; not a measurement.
{"material": "amorphous TiZnO₃ on GaN", "family": "amorphous insulators on GaN and silicon carbide", "design": {"channel": "GaN", "host": "Ti", "guest": "Zn", "share": 0.5, "nitrogen": 0}, "what": "one periodic stack of amorphous TiZnO₃ and GaN(0001), with two interfaces", "formula": "Ga120Ti24Zn24H18N120O81", "method": "Quenched from the melt with the learned potential PET-MAD, and partly relaxed in r²SCAN with the channel's inner planes held. The barriers use this stack's line-up, HSE06 edges for the channel, and dielectric-dependent PBE0 edges for the vibrating glass. The channel is two mirrored halves, whose backs are capped with hydrogen and face each other across a gap.", "check_against_measurements": {"summary": "Barriers for holes were compared with 18 photoemission values from three groups, mostly of simple oxides on GaN. A change of insulator within one group's values was 0.63 eV off, against 1.03 eV for predicting no change, but among the metal oxides alone it was hardly better than predicting no change. Barriers for electrons failed the same check (1.6 eV off, no better than no change), and oxynitrides, the interface's own dipole and the other properties are unchecked.", "properties": {"barrier for holes": {"bar": "missed, with an error in a change of 0.63 eV, where 0.5 was allowed and predicting no change gives 1.03", "least_change_taken_as_resolved": "0.65 eV"}}, "failed": {"barrier for electrons": "an error in a change of 1.63 eV, against a bar of 0.50 and 1.60 for predicting no change"}}, "known_limit": "Against 12 measured cases on GaN and SiC, ten of this method's conduction edges were within about 0.8 eV, as often high as low. MgO's was about 3 eV too low, and that of an oxide of Al and Ti 1.5 eV too high. So a change in the barrier for electrons between insulators was no better than predicting none.", "caveats": ["By our own rule, a cell is partly crystallised if its cations' strongest Bragg peak is over half a perfect crystal's. Glassy ones have 0.15 to 0.4 of it, and some lie between.", "The hybrid's gaps of these glasses can miss those of real films by about 2 eV either way. Silica's is 9.9 eV against a measured 8.9 (Afanas'ev and Stesmans, 2000), and MgO's barriers on GaN are 2.3 eV for holes and 0.1 for electrons, against a measured 1.2 and 2.8 (Supardan and colleagues, 2019)."], "against_photoemission": "This very pair wasn't compared. In the check's TiO₂ on GaN, the insulator's conduction edge over the channel's valence edge is 0.53 eV above one group's measured value, and the barrier for holes is 0.34 eV above one group's measured value. In the check's ZnO on GaN, the barrier for holes is 0.71 eV below one group's measured value. This design may miss by another amount.", "quench_ps": 13.8, "partly_crystallised": false, "strongest_bragg_peak_of_the_cations": 0.415, "barriers_ev": {"electrons": 1.254, "holes": 0.471}, "r2scan_gap_at_one_k_point_ev": 2.261, "largest_force_left_ev_angstrom": 0.166, "structure_from_learned_potential": {"lattice_angstrom": [[9.567, 5.524, 0.0], [-9.567, 5.524, 0.0], [0.0, 0.0, 47.349]], "sites_fractional": [["Ga", 0.9994, 0.4996, 0.5921], ["Ga", 0.1639, 0.8321, 0.5921], ["Ga", 0.9999, 0.9972, 0.5902], ["Ga", 0.1658, 0.3361, 0.5918], ["Ga", 0.3353, 0.67, 0.5926], ["Ga", 0.3337, 0.1667, 0.5931], ["Ga", 0.5, 0.501, 0.5923], ["Ga", 0.6695, 0.8373, 0.5911], ["Ga", 0.5035, 0.0043, 0.5923], ["Ga", 0.666, 0.3357, 0.5938], ["Ga", 0.832, 0.6682, 0.5927], ["Ga", 0.8345, 0.1679, 0.5909], ["N", 0.167, 0.6667, 0.5793], ["N", 0.3331, 0.9997, 0.5796], ["N", 0.1679, 0.1687, 0.5793], ["N", 0.3337, 0.5026, 0.5791], ["N", 0.501, 0.8361, 0.579], ["N", 0.4997, 0.3332, 0.5794], ["N", 0.6662, 0.6677, 0.5789], ["N", 0.8357, 0.0022, 0.5777], ["N", 0.6682, 0.1713, 0.5789], ["N", 0.8324, 0.501, 0.5797], ["N", 0.9984, 0.8303, 0.5779], ["N", 0.0005, 0.3354, 0.5782], ["Ga", 0.1668, 0.6666, 0.5379], ["Ga", 0.3333, 0.0, 0.538], ["Ga", 0.1673, 0.1672, 0.5378], ["Ga", 0.3336, 0.5005, 0.5378], ["Ga", 0.4999, 0.8336, 0.5377], ["Ga", 0.5002, 0.3332, 0.538], ["Ga", 0.6668, 0.6666, 0.5377], ["Ga", 0.8336, 0.0003, 0.537], ["Ga", 0.6667, 0.1677, 0.5377], ["Ga", 0.8329, 0.4999, 0.5381], ["Ga", 0.9996, 0.8324, 0.5372], ["Ga", 0.0002, 0.3337, 0.5373], ["N", 0.0, 0.5, 0.5242], ["N", 0.1667, 0.8333, 0.5242], ["N", 0.0, 0.0, 0.5242], ["N", 0.1667, 0.3333, 0.5242], ["N", 0.3333, 0.6667, 0.5242], ["N", 0.3333, 0.1667, 0.5242], ["N", 0.5, 0.5, 0.5242], ["N", 0.6667, 0.8333, 0.5242], ["N", 0.5, 0.0, 0.5242], ["N", 0.6667, 0.3333, 0.5242], ["N", 0.8333, 0.6667, 0.5242], ["N", 0.8333, 0.1667, 0.5242], ["Ga", 0.0, 0.5, 0.4829], ["Ga", 0.1667, 0.8333, 0.4829], ["Ga", 0.0, 0.0, 0.4829], ["Ga", 0.1667, 0.3333, 0.4829], ["Ga", 0.3333, 0.6667, 0.4829], ["Ga", 0.3333, 0.1667, 0.4829], ["Ga", 0.5, 0.5, 0.4829], ["Ga", 0.6667, 0.8333, 0.4829], ["Ga", 0.5, 0.0, 0.4829], ["Ga", 0.6667, 0.3333, 0.4829], ["Ga", 0.8333, 0.6667, 0.4829], ["Ga", 0.8333, 0.1667, 0.4829], ["N", 0.1667, 0.6667, 0.4694], ["N", 0.3333, 1.0, 0.4694], ["N", 0.1667, 0.1667, 0.4694], ["N", 0.3333, 0.5, 0.4694], ["N", 0.5, 0.8333, 0.4694], ["N", 0.5, 0.3333, 0.4694], ["N", 0.6667, 0.6667, 0.4694], ["N", 0.8333, 1.0, 0.4694], ["N", 0.6667, 0.1667, 0.4694], ["N", 0.8333, 0.5, 0.4694], ["N", 0.0, 0.8333, 0.4694], ["N", 1.0, 0.3333, 0.4694], ["Ga", 0.1667, 0.6667, 0.428], ["Ga", 0.3333, 1.0, 0.428], ["Ga", 0.1667, 0.1667, 0.428], ["Ga", 0.3333, 0.5, 0.428], ["Ga", 0.5, 0.8333, 0.428], ["Ga", 0.5, 0.3333, 0.428], ["Ga", 0.6667, 0.6667, 0.428], ["Ga", 0.8333, 1.0, 0.428], ["Ga", 0.6667, 0.1667, 0.428], ["Ga", 0.8333, 0.5, 0.428], ["Ga", 0.0, 0.8333, 0.428], ["Ga", 1.0, 0.3333, 0.428], ["N", 0.0, 0.5, 0.4145], ["N", 0.1667, 0.8333, 0.4145], ["N", 0.0, 0.0, 0.4145], ["N", 0.1667, 0.3333, 0.4145], ["N", 0.3333, 0.6667, 0.4145], ["N", 0.3333, 0.1667, 0.4145], ["N", 0.5, 0.5, 0.4145], ["N", 0.6667, 0.8333, 0.4145], ["N", 0.5, 0.0, 0.4145], ["N", 0.6667, 0.3333, 0.4145], ["N", 0.8333, 0.6667, 0.4145], ["N", 0.8333, 0.1667, 0.4145], ["Ga", 0.0, 0.5, 0.3732], ["Ga", 0.1667, 0.8333, 0.3732], ["Ga", 0.0, 0.0, 0.3732], ["Ga", 0.1667, 0.3333, 0.3732], ["Ga", 0.3333, 0.6667, 0.3732], ["Ga", 0.3333, 0.1667, 0.3732], ["Ga", 0.5, 0.5, 0.3732], ["Ga", 0.6667, 0.8333, 0.3732], ["Ga", 0.5, 0.0, 0.3732], ["Ga", 0.6667, 0.3333, 0.3732], ["Ga", 0.8333, 0.6667, 0.3732], ["Ga", 0.8333, 0.1667, 0.3732], ["N", 0.1667, 0.6667, 0.3596], ["N", 0.3333, 1.0, 0.3596], ["N", 0.1667, 0.1667, 0.3596], ["N", 0.3333, 0.5, 0.3596], ["N", 0.5, 0.8333, 0.3596], ["N", 0.5, 0.3333, 0.3596], ["N", 0.6667, 0.6667, 0.3596], ["N", 0.8333, 1.0, 0.3596], ["N", 0.6667, 0.1667, 0.3596], ["N", 0.8333, 0.5, 0.3596], ["N", 0.0, 0.8333, 0.3596], ["N", 1.0, 0.3333, 0.3596], ["H", 0.3333, 1.0, 0.3381], ["H", 0.1667, 0.1667, 0.3381], ["H", 0.3333, 0.5, 0.3381], ["H", 0.5, 0.8333, 0.3381], ["H", 0.6667, 0.6667, 0.3381], ["H", 0.6667, 0.1667, 0.3381], ["H", 0.8333, 0.5, 0.3381], ["H", 0.0, 0.8333, 0.3381], ["H", 1.0, 0.3333, 0.3381], ["Ga", 0.9968, 0.5038, 0.9995], ["Ga", 0.1655, 0.8327, 0.9997], ["Ga", 0.9994, 0.0023, 0.9985], ["Ga", 0.1679, 0.335, 0.0005], ["Ga", 0.3303, 0.6644, 0.0007], ["Ga", 0.334, 0.1673, 0.0012], ["Ga", 0.5024, 0.5014, 0.0025], ["Ga", 0.6638, 0.8323, 0.9998], ["Ga", 0.4974, 0.9943, 0.9984], ["Ga", 0.667, 0.3317, 0.9987], ["Ga", 0.8323, 0.6661, 0.0006], ["Ga", 0.8337, 0.1673, 0.0011], ["N", 0.1641, 0.667, 0.0138], ["N", 0.3336, 0.9992, 0.0127], ["N", 0.1658, 0.1671, 0.0139], ["N", 0.3331, 0.5004, 0.0142], ["N", 0.4977, 0.8304, 0.0137], ["N", 0.5022, 0.3321, 0.0139], ["N", 0.6677, 0.6692, 0.014], ["N", 0.8323, 0.9994, 0.0131], ["N", 0.6631, 0.1619, 0.0129], ["N", 0.8292, 0.4986, 0.014], ["N", 0.0005, 0.8358, 0.013], ["N", 0.0014, 0.3376, 0.0129], ["Ga", 0.1661, 0.6667, 0.0548], ["Ga", 0.3337, 0.9995, 0.0544], ["Ga", 0.1662, 0.1664, 0.0548], ["Ga", 0.3331, 0.5002, 0.0552], ["Ga", 0.4999, 0.8331, 0.0547], ["Ga", 0.501, 0.3329, 0.055], ["Ga", 0.6673, 0.6676, 0.0551], ["Ga", 0.8336, 0.9996, 0.0545], ["Ga", 0.6656, 0.1658, 0.0543], ["Ga", 0.8326, 0.4996, 0.0548], ["Ga", 0.0005, 0.8342, 0.0544], ["Ga", 0.0006, 0.3346, 0.0546], ["N", 0.0, 0.5, 0.0684], ["N", 0.1667, 0.8333, 0.0684], ["N", 0.0, 0.0, 0.0684], ["N", 0.1667, 0.3333, 0.0684], ["N", 0.3333, 0.6667, 0.0684], ["N", 0.3333, 0.1667, 0.0684], ["N", 0.5, 0.5, 0.0684], ["N", 0.6667, 0.8333, 0.0684], ["N", 0.5, 0.0, 0.0684], ["N", 0.6667, 0.3333, 0.0684], ["N", 0.8333, 0.6667, 0.0684], ["N", 0.8333, 0.1667, 0.0684], ["Ga", 0.0, 0.5, 0.1097], ["Ga", 0.1667, 0.8333, 0.1097], ["Ga", 0.0, 0.0, 0.1097], ["Ga", 0.1667, 0.3333, 0.1097], ["Ga", 0.3333, 0.6667, 0.1097], ["Ga", 0.3333, 0.1667, 0.1097], ["Ga", 0.5, 0.5, 0.1097], ["Ga", 0.6667, 0.8333, 0.1097], ["Ga", 0.5, 0.0, 0.1097], ["Ga", 0.6667, 0.3333, 0.1097], ["Ga", 0.8333, 0.6667, 0.1097], ["Ga", 0.8333, 0.1667, 0.1097], ["N", 0.1667, 0.6667, 0.1232], ["N", 0.3333, 1.0, 0.1232], ["N", 0.1667, 0.1667, 0.1232], ["N", 0.3333, 0.5, 0.1232], ["N", 0.5, 0.8333, 0.1232], ["N", 0.5, 0.3333, 0.1232], ["N", 0.6667, 0.6667, 0.1232], ["N", 0.8333, 1.0, 0.1232], ["N", 0.6667, 0.1667, 0.1232], ["N", 0.8333, 0.5, 0.1232], ["N", 0.0, 0.8333, 0.1232], ["N", 1.0, 0.3333, 0.1232], ["Ga", 0.1667, 0.6667, 0.1646], ["Ga", 0.3333, 1.0, 0.1646], ["Ga", 0.1667, 0.1667, 0.1646], ["Ga", 0.3333, 0.5, 0.1646], ["Ga", 0.5, 0.8333, 0.1646], ["Ga", 0.5, 0.3333, 0.1646], ["Ga", 0.6667, 0.6667, 0.1646], ["Ga", 0.8333, 1.0, 0.1646], ["Ga", 0.6667, 0.1667, 0.1646], ["Ga", 0.8333, 0.5, 0.1646], ["Ga", 0.0, 0.8333, 0.1646], ["Ga", 1.0, 0.3333, 0.1646], ["N", 0.0, 0.5, 0.1781], ["N", 0.1667, 0.8333, 0.1781], ["N", 0.0, 0.0, 0.1781], ["N", 0.1667, 0.3333, 0.1781], ["N", 0.3333, 0.6667, 0.1781], ["N", 0.3333, 0.1667, 0.1781], ["N", 0.5, 0.5, 0.1781], ["N", 0.6667, 0.8333, 0.1781], ["N", 0.5, 0.0, 0.1781], ["N", 0.6667, 0.3333, 0.1781], ["N", 0.8333, 0.6667, 0.1781], ["N", 0.8333, 0.1667, 0.1781], ["Ga", 0.0, 0.5, 0.2194], ["Ga", 0.1667, 0.8333, 0.2194], ["Ga", 0.0, 0.0, 0.2194], ["Ga", 0.1667, 0.3333, 0.2194], ["Ga", 0.3333, 0.6667, 0.2194], ["Ga", 0.3333, 0.1667, 0.2194], ["Ga", 0.5, 0.5, 0.2194], ["Ga", 0.6667, 0.8333, 0.2194], ["Ga", 0.5, 0.0, 0.2194], ["Ga", 0.6667, 0.3333, 0.2194], ["Ga", 0.8333, 0.6667, 0.2194], ["Ga", 0.8333, 0.1667, 0.2194], ["N", 0.1667, 0.6667, 0.2329], ["N", 0.3333, 1.0, 0.2329], ["N", 0.1667, 0.1667, 0.2329], ["N", 0.3333, 0.5, 0.2329], ["N", 0.5, 0.8333, 0.2329], ["N", 0.5, 0.3333, 0.2329], ["N", 0.6667, 0.6667, 0.2329], ["N", 0.8333, 1.0, 0.2329], ["N", 0.6667, 0.1667, 0.2329], ["N", 0.8333, 0.5, 0.2329], ["N", 0.0, 0.8333, 0.2329], ["N", 1.0, 0.3333, 0.2329], ["H", 0.3333, 1.0, 0.2545], ["H", 0.1667, 0.1667, 0.2545], ["H", 0.3333, 0.5, 0.2545], ["H", 0.5, 0.8333, 0.2545], ["H", 0.6667, 0.6667, 0.2545], ["H", 0.6667, 0.1667, 0.2545], ["H", 0.8333, 0.5, 0.2545], ["H", 0.0, 0.8333, 0.2545], ["H", 1.0, 0.3333, 0.2545], ["O", 0.4798, 0.2335, 0.7589], ["O", 0.1861, 0.8081, 0.7162], ["O", 0.9451, 0.9518, 0.8612], ["Zn", 0.8345, 0.2133, 0.7945], ["Zn", 0.9081, 0.0087, 0.8263], ["Ti", 0.3236, 0.9964, 0.7144], ["Ti", 0.972, 0.6528, 0.9368], ["O", 0.7803, 0.9237, 0.914], ["O", 0.9359, 0.5509, 0.6846], ["O", 0.2836, 0.136, 0.7152], ["Zn", 0.9453, 0.8079, 0.7216], ["Ti", 0.9672, 0.4687, 0.8878], ["O", 0.2492, 0.984, 0.7604], ["Ti", 0.2252, 0.196, 0.8896], ["O", 0.4941, 0.4962, 0.6311], ["O", 0.194, 0.5809, 0.6878], ["O", 0.3688, 0.4856, 0.6775], ["Zn", 0.7814, 0.4928, 0.7148], ["Ti", 0.4447, 0.3776, 0.7666], ["O", 0.9951, 0.4943, 0.6318], ["O", 0.8311, 0.3544, 0.8617], ["O", 0.9172, 0.156, 0.7648], ["O", 0.0111, 0.0028, 0.7382], ["O", 0.8779, 0.6093, 0.8382], ["O", 0.4329, 0.408, 0.8062], ["Zn", 0.1199, 0.1521, 0.7097], ["O", 0.3297, 0.1775, 0.9616], ["O", 0.9707, 0.5293, 0.9618], ["O", 0.6859, 0.3143, 0.9605], ["O", 0.6269, 0.1404, 0.78], ["O", 0.9891, 0.8546, 0.6771], ["O", 0.8471, 0.5179, 0.9089], ["Ti", 0.2965, 0.5098, 0.7094], ["O", 0.9336, 0.638, 0.7368], ["Ti", 0.0784, 0.6918, 0.8374], ["Ti", 0.1493, 0.9848, 0.6558], ["O", 0.8356, 0.6806, 0.9617], ["O", 0.4512, 0.8213, 0.9145], ["Zn", 0.5979, 0.638, 0.7151], ["Zn", 0.5002, 0.1667, 0.6515], ["O", 0.283, 0.2074, 0.8526], ["O", 0.7276, 0.175, 0.6764], ["Ti", 0.3516, 0.3447, 0.9476], ["Zn", 0.0129, 0.1906, 0.9413], ["O", 0.5044, 0.1604, 0.6932], ["Ti", 0.0796, 0.6209, 0.7122], ["O", 0.93, 0.8007, 0.9162], ["O", 0.1128, 0.6926, 0.8012], ["O", 0.6571, 0.8279, 0.9604], ["Ti", 0.792, 0.2742, 0.9379], ["Zn", 0.829, 0.3306, 0.6492], ["Ti", 0.2964, 0.7744, 0.9387], ["O", 0.4246, 0.883, 0.7871], ["O", 0.5204, 0.0172, 0.6314], ["O", 0.6405, 0.6245, 0.914], ["O", 0.9981, 0.9777, 0.629], ["Zn", 0.6746, 0.5076, 0.8922], ["O", 0.9576, 0.3486, 0.9148], ["O", 0.0526, 0.1687, 0.9011], ["O", 0.6851, 0.8543, 0.6298], ["Zn", 0.3554, 0.8488, 0.6523], ["Zn", 0.4758, 0.8267, 0.7502], ["O", 0.65, 0.48, 0.7651], ["O", 0.7279, 0.0371, 0.7208], ["Ti", 0.8013, 0.9672, 0.745], ["O", 0.527, 0.8663, 0.6726], ["O", 0.0882, 0.5161, 0.7424], ["O", 0.6242, 0.4668, 0.694], ["Zn", 0.9864, 0.6607, 0.6498], ["O", 0.7673, 0.7978, 0.7278], ["Ti", 0.4231, 0.0458, 0.7798], ["Zn", 0.1862, 0.0174, 0.8323], ["Zn", 0.1643, 0.9999, 0.9453], ["Ti", 0.6058, 0.9379, 0.9329], ["O", 0.4303, 0.4499, 0.7324], ["O", 0.1604, 0.8609, 0.8507], ["O", 0.4295, 0.6769, 0.7253], ["O", 0.1491, 0.827, 0.6312], ["O", 0.13, 0.6765, 0.9172], ["O", 0.2857, 0.9591, 0.6734], ["Zn", 0.3174, 0.3301, 0.6494], ["Zn", 0.1687, 0.5095, 0.6494], ["O", 0.6717, 0.1162, 0.9193], ["Zn", 0.0266, 0.3221, 0.7462], ["O", 0.8575, 0.4033, 0.7923], ["O", 0.3309, 0.1617, 0.6327], ["O", 0.494, 0.4861, 0.9638], ["O", 0.8394, 0.168, 0.6297], ["Ti", 0.7551, 0.7586, 0.9357], ["O", 0.157, 0.3399, 0.6314], ["O", 0.3733, 0.1117, 0.8115], ["O", 0.0989, 0.5675, 0.8621], ["O", 0.8253, 0.67, 0.6324], ["O", 0.7423, 0.312, 0.7329], ["O", 0.0105, 0.0215, 0.9596], ["O", 0.4779, 0.9457, 0.96], ["O", 0.1766, 0.0305, 0.9046], ["Ti", 0.7646, 0.4273, 0.8365], ["O", 0.1877, 0.3337, 0.9608], ["O", 0.3359, 0.6768, 0.6324], ["O", 0.2439, 0.2484, 0.7677], ["O", 0.1499, 0.1471, 0.6693], ["O", 0.6708, 0.7027, 0.6735], ["O", 0.6645, 0.3413, 0.634], ["O", 0.168, 0.8347, 0.9595], ["Ti", 0.1408, 0.0649, 0.7687], ["O", 0.6169, 0.3237, 0.8113], ["Zn", 0.6108, 0.9582, 0.8018], ["Ti", 0.4554, 0.2993, 0.8301], ["Ti", 0.8237, 0.8344, 0.6562], ["Zn", 0.0022, 0.5843, 0.7721], ["O", 0.8377, 0.9968, 0.671], ["Ti", 0.952, 0.962, 0.8977], ["Zn", 0.9978, 0.1521, 0.6466], ["O", 0.6617, 0.8806, 0.7696], ["O", 0.3628, 0.3388, 0.9093], ["Zn", 0.4612, 0.3085, 0.7093], ["O", 0.1421, 0.3305, 0.7155], ["O", 0.2965, 0.654, 0.9621], ["O", 0.8536, 0.1835, 0.962], ["O", 0.603, 0.4049, 0.8585], ["Ti", 0.6831, 0.3374, 0.7718], ["Ti", 0.6479, 0.1449, 0.7135], ["O", 0.4749, 0.9988, 0.7332], ["Zn", 0.6533, 0.5087, 0.6534], ["Ti", 0.6787, 0.0019, 0.6565], ["O", 0.0543, 0.0125, 0.8032], ["O", 0.7779, 0.0649, 0.8215], ["Zn", 0.4942, 0.6673, 0.6537]]}, "structure_after_r2scan": {"lattice_angstrom": [[9.567, 5.524, 0.0], [-9.567, 5.524, 0.0], [0.0, 0.0, 47.349]], "sites_fractional": [["Ga", 0.9983, 0.4979, 0.5919], ["Ga", 0.1638, 0.8306, 0.5925], ["Ga", 0.9996, 0.9955, 0.5906], ["Ga", 0.1647, 0.3338, 0.5921], ["Ga", 0.3353, 0.6685, 0.5929], ["Ga", 0.3331, 0.1656, 0.5935], ["Ga", 0.4987, 0.4991, 0.5929], ["Ga", 0.6692, 0.8355, 0.5913], ["Ga", 0.5029, 0.0027, 0.5925], ["Ga", 0.6649, 0.3334, 0.5937], ["Ga", 0.8312, 0.6664, 0.5928], ["Ga", 0.8342, 0.1658, 0.5909], ["N", 0.1669, 0.6653, 0.5793], ["N", 0.3326, 0.9986, 0.5797], ["N", 0.1673, 0.167, 0.5794], ["N", 0.3327, 0.5006, 0.5793], ["N", 0.5009, 0.8347, 0.5791], ["N", 0.499, 0.3321, 0.5795], ["N", 0.6652, 0.6659, 0.579], ["N", 0.8356, 0.0004, 0.5777], ["N", 0.6678, 0.1694, 0.5789], ["N", 0.8314, 0.4994, 0.5796], ["N", 0.9982, 0.8286, 0.5781], ["N", 0.0, 0.3338, 0.5782], ["Ga", 0.1669, 0.6666, 0.538], ["Ga", 0.3332, 1.0, 0.5382], ["Ga", 0.1673, 0.1671, 0.538], ["Ga", 0.3334, 0.5003, 0.538], ["Ga", 0.4999, 0.8336, 0.5378], ["Ga", 0.5, 0.3331, 0.5382], ["Ga", 0.6666, 0.6664, 0.5379], ["Ga", 0.8337, 0.0001, 0.5371], ["Ga", 0.6667, 0.1675, 0.5378], ["Ga", 0.8327, 0.4998, 0.5381], ["Ga", 0.9996, 0.8322, 0.5374], ["Ga", 0.0003, 0.3336, 0.5374], ["N", 0.0, 0.5, 0.5242], ["N", 0.1667, 0.8333, 0.5242], ["N", 0.0, 0.0, 0.5242], ["N", 0.1667, 0.3333, 0.5242], ["N", 0.3333, 0.6667, 0.5242], ["N", 0.3333, 0.1667, 0.5242], ["N", 0.5, 0.5, 0.5242], ["N", 0.6667, 0.8333, 0.5242], ["N", 0.5, 0.0, 0.5242], ["N", 0.6667, 0.3333, 0.5242], ["N", 0.8333, 0.6667, 0.5242], ["N", 0.8333, 0.1667, 0.5242], ["Ga", 0.0, 0.5, 0.4829], ["Ga", 0.1667, 0.8333, 0.4829], ["Ga", 0.0, 0.0, 0.4829], ["Ga", 0.1667, 0.3333, 0.4829], ["Ga", 0.3333, 0.6667, 0.4829], ["Ga", 0.3333, 0.1667, 0.4829], ["Ga", 0.5, 0.5, 0.4829], ["Ga", 0.6667, 0.8333, 0.4829], ["Ga", 0.5, 0.0, 0.4829], ["Ga", 0.6667, 0.3333, 0.4829], ["Ga", 0.8333, 0.6667, 0.4829], ["Ga", 0.8333, 0.1667, 0.4829], ["N", 0.1667, 0.6667, 0.4694], ["N", 0.3333, 1.0, 0.4694], ["N", 0.1667, 0.1667, 0.4694], ["N", 0.3333, 0.5, 0.4694], ["N", 0.5, 0.8333, 0.4694], ["N", 0.5, 0.3333, 0.4694], ["N", 0.6667, 0.6667, 0.4694], ["N", 0.8333, 1.0, 0.4694], ["N", 0.6667, 0.1667, 0.4694], ["N", 0.8333, 0.5, 0.4694], ["N", 0.0, 0.8333, 0.4694], ["N", 1.0, 0.3333, 0.4694], ["Ga", 0.1667, 0.6667, 0.428], ["Ga", 0.3333, 1.0, 0.428], ["Ga", 0.1667, 0.1667, 0.428], ["Ga", 0.3333, 0.5, 0.428], ["Ga", 0.5, 0.8333, 0.428], ["Ga", 0.5, 0.3333, 0.428], ["Ga", 0.6667, 0.6667, 0.428], ["Ga", 0.8333, 1.0, 0.428], ["Ga", 0.6667, 0.1667, 0.428], ["Ga", 0.8333, 0.5, 0.428], ["Ga", 0.0, 0.8333, 0.428], ["Ga", 1.0, 0.3333, 0.428], ["N", 0.0, 0.5, 0.4145], ["N", 0.1667, 0.8333, 0.4145], ["N", 0.0, 0.0, 0.4145], ["N", 0.1667, 0.3333, 0.4145], ["N", 0.3333, 0.6667, 0.4145], ["N", 0.3333, 0.1667, 0.4145], ["N", 0.5, 0.5, 0.4145], ["N", 0.6667, 0.8333, 0.4145], ["N", 0.5, 0.0, 0.4145], ["N", 0.6667, 0.3333, 0.4145], ["N", 0.8333, 0.6667, 0.4145], ["N", 0.8333, 0.1667, 0.4145], ["Ga", 0.0, 0.5, 0.3732], ["Ga", 0.1667, 0.8333, 0.3732], ["Ga", 0.0, 0.0, 0.3732], ["Ga", 0.1667, 0.3333, 0.3732], ["Ga", 0.3333, 0.6667, 0.3732], ["Ga", 0.3333, 0.1667, 0.3732], ["Ga", 0.5, 0.5, 0.3732], ["Ga", 0.6667, 0.8333, 0.3732], ["Ga", 0.5, 0.0, 0.3732], ["Ga", 0.6667, 0.3333, 0.3732], ["Ga", 0.8333, 0.6667, 0.3732], ["Ga", 0.8333, 0.1667, 0.3732], ["N", 0.1667, 0.6667, 0.3596], ["N", 0.3333, 1.0, 0.3596], ["N", 0.1667, 0.1667, 0.3596], ["N", 0.3333, 0.5, 0.3596], ["N", 0.5, 0.8333, 0.3596], ["N", 0.5, 0.3333, 0.3596], ["N", 0.6667, 0.6667, 0.3596], ["N", 0.8333, 1.0, 0.3596], ["N", 0.6667, 0.1667, 0.3596], ["N", 0.8333, 0.5, 0.3596], ["N", 0.0, 0.8333, 0.3596], ["N", 1.0, 0.3333, 0.3596], ["H", 0.3333, 1.0, 0.3381], ["H", 0.1667, 0.1667, 0.3381], ["H", 0.3333, 0.5, 0.3381], ["H", 0.5, 0.8333, 0.3381], ["H", 0.6667, 0.6667, 0.3381], ["H", 0.6667, 0.1667, 0.3381], ["H", 0.8333, 0.5, 0.3381], ["H", 0.0, 0.8333, 0.3381], ["H", 1.0, 0.3333, 0.3381], ["Ga", 0.9982, 0.5032, 0.001], ["Ga", 0.1674, 0.8319, 0.9999], ["Ga", 0.0004, 0.0028, 0.998], ["Ga", 0.1673, 0.3343, 0.0003], ["Ga", 0.3312, 0.665, 0.0006], ["Ga", 0.3345, 0.1676, 0.0017], ["Ga", 0.5022, 0.5012, 0.0023], ["Ga", 0.6659, 0.8348, 0.9988], ["Ga", 0.5001, 0.9979, 0.0003], ["Ga", 0.6685, 0.3323, 0.9996], ["Ga", 0.8329, 0.6662, 0.0003], ["Ga", 0.8344, 0.1682, 0.0003], ["N", 0.1666, 0.6679, 0.0142], ["N", 0.3339, 0.9997, 0.0132], ["N", 0.1662, 0.1671, 0.0139], ["N", 0.3332, 0.5003, 0.014], ["N", 0.4995, 0.8306, 0.0136], ["N", 0.5029, 0.3329, 0.0141], ["N", 0.6679, 0.6702, 0.0134], ["N", 0.8337, 0.0002, 0.0128], ["N", 0.6661, 0.1641, 0.0137], ["N", 0.83, 0.5, 0.0145], ["N", 0.0018, 0.8357, 0.0126], ["N", 0.002, 0.3368, 0.0133], ["Ga", 0.1666, 0.6671, 0.0551], ["Ga", 0.3334, 0.9996, 0.0547], ["Ga", 0.1659, 0.1663, 0.0548], ["Ga", 0.3328, 0.5, 0.055], ["Ga", 0.5004, 0.8329, 0.0547], ["Ga", 0.501, 0.333, 0.0551], ["Ga", 0.6674, 0.668, 0.0547], ["Ga", 0.8336, 0.9998, 0.0542], ["Ga", 0.6666, 0.1664, 0.0547], ["Ga", 0.8324, 0.4999, 0.055], ["Ga", 0.0005, 0.8342, 0.0542], ["Ga", 0.0005, 0.3339, 0.0547], ["N", 0.0, 0.5, 0.0684], ["N", 0.1667, 0.8333, 0.0684], ["N", 0.0, 0.0, 0.0684], ["N", 0.1667, 0.3333, 0.0684], ["N", 0.3333, 0.6667, 0.0684], ["N", 0.3333, 0.1667, 0.0684], ["N", 0.5, 0.5, 0.0684], ["N", 0.6667, 0.8333, 0.0684], ["N", 0.5, 0.0, 0.0684], ["N", 0.6667, 0.3333, 0.0684], ["N", 0.8333, 0.6667, 0.0684], ["N", 0.8333, 0.1667, 0.0684], ["Ga", 0.0, 0.5, 0.1097], ["Ga", 0.1667, 0.8333, 0.1097], ["Ga", 0.0, 0.0, 0.1097], ["Ga", 0.1667, 0.3333, 0.1097], ["Ga", 0.3333, 0.6667, 0.1097], ["Ga", 0.3333, 0.1667, 0.1097], ["Ga", 0.5, 0.5, 0.1097], ["Ga", 0.6667, 0.8333, 0.1097], ["Ga", 0.5, 0.0, 0.1097], ["Ga", 0.6667, 0.3333, 0.1097], ["Ga", 0.8333, 0.6667, 0.1097], ["Ga", 0.8333, 0.1667, 0.1097], ["N", 0.1667, 0.6667, 0.1232], ["N", 0.3333, 1.0, 0.1232], ["N", 0.1667, 0.1667, 0.1232], ["N", 0.3333, 0.5, 0.1232], ["N", 0.5, 0.8333, 0.1232], ["N", 0.5, 0.3333, 0.1232], ["N", 0.6667, 0.6667, 0.1232], ["N", 0.8333, 1.0, 0.1232], ["N", 0.6667, 0.1667, 0.1232], ["N", 0.8333, 0.5, 0.1232], ["N", 0.0, 0.8333, 0.1232], ["N", 1.0, 0.3333, 0.1232], ["Ga", 0.1667, 0.6667, 0.1646], ["Ga", 0.3333, 1.0, 0.1646], ["Ga", 0.1667, 0.1667, 0.1646], ["Ga", 0.3333, 0.5, 0.1646], ["Ga", 0.5, 0.8333, 0.1646], ["Ga", 0.5, 0.3333, 0.1646], ["Ga", 0.6667, 0.6667, 0.1646], ["Ga", 0.8333, 1.0, 0.1646], ["Ga", 0.6667, 0.1667, 0.1646], ["Ga", 0.8333, 0.5, 0.1646], ["Ga", 0.0, 0.8333, 0.1646], ["Ga", 1.0, 0.3333, 0.1646], ["N", 0.0, 0.5, 0.1781], ["N", 0.1667, 0.8333, 0.1781], ["N", 0.0, 0.0, 0.1781], ["N", 0.1667, 0.3333, 0.1781], ["N", 0.3333, 0.6667, 0.1781], ["N", 0.3333, 0.1667, 0.1781], ["N", 0.5, 0.5, 0.1781], ["N", 0.6667, 0.8333, 0.1781], ["N", 0.5, 0.0, 0.1781], ["N", 0.6667, 0.3333, 0.1781], ["N", 0.8333, 0.6667, 0.1781], ["N", 0.8333, 0.1667, 0.1781], ["Ga", 0.0, 0.5, 0.2194], ["Ga", 0.1667, 0.8333, 0.2194], ["Ga", 0.0, 0.0, 0.2194], ["Ga", 0.1667, 0.3333, 0.2194], ["Ga", 0.3333, 0.6667, 0.2194], ["Ga", 0.3333, 0.1667, 0.2194], ["Ga", 0.5, 0.5, 0.2194], ["Ga", 0.6667, 0.8333, 0.2194], ["Ga", 0.5, 0.0, 0.2194], ["Ga", 0.6667, 0.3333, 0.2194], ["Ga", 0.8333, 0.6667, 0.2194], ["Ga", 0.8333, 0.1667, 0.2194], ["N", 0.1667, 0.6667, 0.2329], ["N", 0.3333, 1.0, 0.2329], ["N", 0.1667, 0.1667, 0.2329], ["N", 0.3333, 0.5, 0.2329], ["N", 0.5, 0.8333, 0.2329], ["N", 0.5, 0.3333, 0.2329], ["N", 0.6667, 0.6667, 0.2329], ["N", 0.8333, 1.0, 0.2329], ["N", 0.6667, 0.1667, 0.2329], ["N", 0.8333, 0.5, 0.2329], ["N", 0.0, 0.8333, 0.2329], ["N", 1.0, 0.3333, 0.2329], ["H", 0.3333, 1.0, 0.2545], ["H", 0.1667, 0.1667, 0.2545], ["H", 0.3333, 0.5, 0.2545], ["H", 0.5, 0.8333, 0.2545], ["H", 0.6667, 0.6667, 0.2545], ["H", 0.6667, 0.1667, 0.2545], ["H", 0.8333, 0.5, 0.2545], ["H", 0.0, 0.8333, 0.2545], ["H", 1.0, 0.3333, 0.2545], ["O", 0.504, 0.225, 0.7606], ["O", 0.1852, 0.8123, 0.7155], ["O", 0.9804, 0.9416, 0.8595], ["Zn", 0.8458, 0.185, 0.7951], ["Zn", 0.9251, 0.992, 0.8256], ["Ti", 0.332, 0.9993, 0.7154], ["Ti", 0.9572, 0.6328, 0.9371], ["O", 0.8132, 0.9291, 0.9115], ["O", 0.9403, 0.547, 0.6842], ["O", 0.2941, 0.141, 0.7163], ["Zn", 0.9559, 0.8003, 0.7209], ["Ti", 0.9978, 0.4651, 0.892], ["O", 0.265, 0.9815, 0.7605], ["Ti", 0.2465, 0.1837, 0.8891], ["O", 0.4908, 0.4931, 0.6317], ["O", 0.2001, 0.5826, 0.6862], ["O", 0.3626, 0.4715, 0.68], ["Zn", 0.7861, 0.4811, 0.7141], ["Ti", 0.4685, 0.3686, 0.7682], ["O", 0.9921, 0.4905, 0.6315], ["O", 0.8466, 0.3413, 0.8684], ["O", 0.9354, 0.1358, 0.7651], ["O", 0.0228, 0.9914, 0.7376], ["O", 0.9025, 0.5985, 0.8484], ["O", 0.4599, 0.3924, 0.8085], ["Zn", 0.1258, 0.1528, 0.7114], ["O", 0.3291, 0.1754, 0.9621], ["O", 0.9758, 0.5265, 0.9637], ["O", 0.6864, 0.3131, 0.9617], ["O", 0.6422, 0.1282, 0.7829], ["O", 0.9867, 0.8457, 0.6766], ["O", 0.8477, 0.4788, 0.9149], ["Ti", 0.2858, 0.5079, 0.7106], ["O", 0.9404, 0.6261, 0.7368], ["Ti", 0.0966, 0.6703, 0.8405], ["Ti", 0.1471, 0.982, 0.6566], ["O", 0.8331, 0.6763, 0.9614], ["O", 0.4468, 0.8334, 0.9156], ["Zn", 0.6017, 0.6319, 0.7161], ["Zn", 0.4969, 0.1612, 0.6524], ["O", 0.3014, 0.188, 0.8528], ["O", 0.7294, 0.1685, 0.676], ["Ti", 0.347, 0.3388, 0.9479], ["Zn", 0.0088, 0.189, 0.9385], ["O", 0.5065, 0.1522, 0.694], ["Ti", 0.0868, 0.6247, 0.7111], ["O", 0.941, 0.7883, 0.9165], ["O", 0.1071, 0.657, 0.8038], ["O", 0.6684, 0.8432, 0.9591], ["Ti", 0.7958, 0.2878, 0.9374], ["Zn", 0.8264, 0.3248, 0.6489], ["Ti", 0.2854, 0.7664, 0.9377], ["O", 0.4345, 0.8689, 0.7871], ["O", 0.5186, 0.013, 0.6315], ["O", 0.6419, 0.6367, 0.9143], ["O", 0.9996, 0.9757, 0.6292], ["Zn", 0.5708, 0.4766, 0.8944], ["O", 0.9832, 0.3387, 0.9178], ["O", 0.0775, 0.1609, 0.8993], ["O", 0.6874, 0.8534, 0.6298], ["Zn", 0.3524, 0.8457, 0.6524], ["Zn", 0.4875, 0.8191, 0.7499], ["O", 0.6748, 0.4676, 0.7699], ["O", 0.7391, 0.0338, 0.7215], ["Ti", 0.8135, 0.9588, 0.7448], ["O", 0.5248, 0.8631, 0.6729], ["O", 0.1215, 0.531, 0.7395], ["O", 0.6324, 0.4602, 0.6928], ["Zn", 0.9858, 0.6585, 0.6499], ["O", 0.7769, 0.7883, 0.7273], ["Ti", 0.4395, 0.0341, 0.7797], ["Zn", 0.1987, 0.9939, 0.8329], ["Zn", 0.1663, 0.9958, 0.946], ["Ti", 0.5999, 0.9514, 0.9353], ["O", 0.461, 0.4506, 0.7354], ["O", 0.1936, 0.8443, 0.8511], ["O", 0.4333, 0.6672, 0.7254], ["O", 0.1515, 0.8231, 0.6316], ["O", 0.1208, 0.6567, 0.9167], ["O", 0.2868, 0.9612, 0.6735], ["Zn", 0.3144, 0.3253, 0.6505], ["Zn", 0.1648, 0.5057, 0.6483], ["O", 0.6755, 0.1263, 0.9194], ["Zn", 0.0162, 0.3224, 0.7489], ["O", 0.8979, 0.3714, 0.779], ["O", 0.3302, 0.1615, 0.6331], ["O", 0.4887, 0.4799, 0.9638], ["O", 0.8393, 0.1642, 0.6296], ["Ti", 0.7683, 0.771, 0.9344], ["O", 0.1547, 0.3348, 0.6317], ["O", 0.3996, 0.0978, 0.8129], ["O", 0.1241, 0.5468, 0.8644], ["O", 0.8236, 0.6661, 0.6324], ["O", 0.7468, 0.3016, 0.7318], ["O", 0.0105, 0.0173, 0.9589], ["O", 0.4884, 0.9619, 0.9619], ["O", 0.1963, 0.0189, 0.9052], ["Ti", 0.7669, 0.4208, 0.8497], ["O", 0.1856, 0.3285, 0.9608], ["O", 0.3363, 0.6731, 0.6326], ["O", 0.268, 0.2401, 0.7698], ["O", 0.1466, 0.1416, 0.6708], ["O", 0.6648, 0.6975, 0.6738], ["O", 0.6619, 0.3352, 0.6337], ["O", 0.1771, 0.8345, 0.9597], ["Ti", 0.1531, 0.059, 0.7684], ["O", 0.6691, 0.3272, 0.8176], ["Zn", 0.6196, 0.9369, 0.8026], ["Ti", 0.4769, 0.2766, 0.8304], ["Ti", 0.8193, 0.8282, 0.6568], ["Zn", 0.0206, 0.5809, 0.7704], ["O", 0.8359, 0.9906, 0.6712], ["Ti", 0.9777, 0.9526, 0.8961], ["Zn", 0.9954, 0.1467, 0.6474], ["O", 0.6712, 0.8695, 0.7691], ["O", 0.3815, 0.3388, 0.909], ["Zn", 0.4679, 0.3106, 0.7088], ["O", 0.1432, 0.3267, 0.7197], ["O", 0.3025, 0.6582, 0.962], ["O", 0.8513, 0.1846, 0.9616], ["O", 0.5899, 0.3816, 0.8642], ["Ti", 0.7068, 0.3246, 0.7736], ["Ti", 0.6535, 0.1355, 0.7133], ["O", 0.4818, 0.9907, 0.7336], ["Zn", 0.6524, 0.5037, 0.6528], ["Ti", 0.6765, 0.9951, 0.6561], ["O", 0.0758, 0.9994, 0.8036], ["O", 0.7885, 0.04, 0.8227], ["Zn", 0.484, 0.6552, 0.656]]}, "definitions": "The barrier for holes is the channel's valence edge less the insulator's, and that for electrons is the insulator's conduction edge less the channel's. By our own rule, the glass's valence edge passes over one filled level for every 20 anions, which in oxides usually puts it 0.2 to 0.7 eV under the highest, and with nitrogen can put it further. Its conduction edge passes over up to as many empty levels that are spread over fewer than ten atoms.", "run_times": ["r²SCAN and HSE06 on the channel's crystal (4 atoms): 11 s on 16 vCPUs (Intel Xeon).", "melt, quench and vibrations of the glass with PET-MAD, 6 runs (115 atoms): 2,276 to 3,147 s each on 4 vCPUs (AMD EPYC).", "r²SCAN relaxation of the glass in the DFT code, 6 runs (115 atoms): 285 to 706 s each on 16 vCPUs (AMD EPYC, Intel Xeon).", "levels of the glass in the DFT code, once with HSE06 and twice with dielectric-dependent PBE0, 6 runs (115 atoms): 351 to 687 s each on 16 vCPUs (AMD EPYC, Intel Xeon).", "melt and quench of the insulator on the channel with PET-MAD, 10 runs (297 atoms): 748 to 1,887 s each on 16 vCPUs (AMD EPYC, Intel Xeon).", "r²SCAN relaxation of the stack in the DFT code, 10 runs (387 atoms): 408 to 1,286 s each on 16 vCPUs (Intel Xeon)."]}